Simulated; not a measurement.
{"fragment": "CCCCC", "formula": "C5", "face": "IrAl(110)", "about": "Part of a survey of atoms and small clusters of C, B, Si and P, some with N or O, which a precursor or co-reactant might leave in the thermal atomic layer deposition of IrAl on itself. The slab was cut from the crystal at rev-vdW-DF2's lattice (a = 3.006 Å), and is 6.5 Å thick, with its lowest 50% of atoms held and Al and Ir outermost. In rev-vdW-DF2 it had the lowest surface energy, by only 1 to 3%, of 8 endings of 5 low-index faces that aren't polar, each in its smallest cell, at chemical potentials midway between those of the film's equilibria with its two neighbouring solids. In rev-vdW-DF2's tests of this slab with Cl, CO and an adatom, a finer k-mesh than the energies' moved an energy of adsorption by up to 0.04 eV (2.2%), a wider cell (where the site was the same) by 0.02 eV (1.0%), and more held layers by 0.08 eV (4.1%), where the percentages are of those energies' mean size.", "method": "Plane-wave PAW DFT. rev-vdW-DF2 made the structures and vibrations, from starts that learned potentials proposed, and r²SCAN+rVV10, optB88-vdW and RPBE are single points on those structures. optB88-vdW is close kin to rev-vdW-DF2, so their agreement shows little, and RPBE has no dispersion, so it binds large fragments too weakly. A star marks what is adsorbed. Each fragment is alone in its cell on a clean face, where a film that grows is crowded and rough. Energies are electronic, with no zero-point energy unless they say so. The slab is Al32Ir32, with its lowest 32 atoms held, in a cell of 1.02 nm² by 22.5 Å, with a dipole correction. Its k-mesh is 2×2 shifted for structures and 3×3 for energies, which are extrapolated from a Gaussian smearing of 0.2 eV. Each energy had a search for lower electronic states. rev-vdW-DF2's also tested for a magnet, and the other methods have spin only where it found one. Free molecules and solids were relaxed in rev-vdW-DF2 too, in cells and meshes of their own, and each method has one cutoff for them and the slab. Atoms count as bonded within 1.22 times the sum of their covalent radii plus 0.1 Å, and hollows of different stacking aren't told apart. Wavenumbers are with the slab held still, so by the reduced mass the stretch of a bond to one of its atoms is too low, by up to about half where that atom is much the lighter.", "search": "The learned potential PET-MAD relaxed 112 starts, which were made by docking it at random sites. It then tried 96 changes to the lowest. Another learned potential relaxed 144 more starts. DFT relaxed 4 of the proposed structures.", "known_errors": ["Against 9 binding energies of H, O and small molecules on Ru, Rh and Ir, derived from measurements, the mean absolute error was 0.33 eV (29% of the mean size) in rev-vdW-DF2, 0.49 (43%) in r²SCAN+rVV10, 0.33 (29%) in optB88-vdW and 0.29 (25%) in RPBE. In rev-vdW-DF2, all of them were too strong. RPBE's error is mostly that of NH₃ and two alkanes, which it binds too weakly or not at all. In rev-vdW-DF2, 7 differences between them of over 0.2 eV (0.61 on average) were 25% off, and 100% had the right sign. So rev-vdW-DF2 missed our pass mark (0.2 eV and 25%, with differences under 50% off and 85% right in sign). Trends between faces are barely tested. No measured case had a halogen, a precursor or a large ligand, or was on Mo or a compound.", "No measured case had B, Si, P, a bare cluster or a C–C scission, and the error in an energy of formation grows with each atom.", "A random 75 early fragments were searched again, about three times as hard and from another seed. In rev-vdW-DF2 that found a state over 0.1 eV lower (3% of a mean formation energy) in 6 of them, by at most 0.8 eV. The larger ones among them had had about 50 to 65 starts on PET-MAD, where later ones have 112."], "formation_energy_eV": {"reaction": "5 CH4(g) → CCCCC* + 10 H2(g)", "rev-vdW-DF2": 9.72, "r²SCAN+rVV10": 10.54, "optB88-vdW": 9.77, "RPBE": 11.1, "range": "1.38 eV, 13% of their mean size (0.82 eV without RPBE)", "signs": "agree"}, "formation_energy_per_atom_eV": {"rev-vdW-DF2": 1.94, "r²SCAN+rVV10": 2.11, "optB88-vdW": 1.95, "RPBE": 2.22}, "in_rev-vdW-DF2": {"bonded": "C to 1 Al and 2 Ir (×2); C to 1 Ir; C to 1 Al", "bonds_to_the_slab_Å": {"C1–Ir(s)": [1.97, 2.35], "C1–Al(s)": [2.14], "C2–Ir(s)": [2.33], "C4–Al(s)": [2.41], "C5–Ir(s)": [2.01, 2.13], "C5–Al(s)": [2.23]}, "own_bonds_Å": {"C1–C2": 1.31, "C2–C3": 1.34, "C3–C4": 1.29, "C4–C5": 1.33}, "bader_charge_e": -1.54, "bader_charges_e": {"C1": -0.56, "C2": -0.27, "C3": 0.05, "C4": -0.3, "C5": -0.46}, "work_function_eV": {"clean": 5.22, "with_it": 5.15}, "d_band_centre_of_the_bonded_atoms_when_clean_eV": -1.69, "largest_move_of_a_slab_atom_Å": 0.27, "wavenumbers_cm-1": "131 186 228 266 297 308 357 392 395 432 457 957 1300 1729 1735", "poses_and_their_eV_above_it_on_the_structures_mesh": [["C to 1 Al and 2 Ir (×2)", -0.02], ["C to 1 Al and 2 Ir (×2); C to 1 Ir; C to 1 Al", 0.0], ["C to 1 Al and 2 Ir (×2); C to 1 Al", 0.02], ["C to 1 Al and 2 Ir (×2); C to 1 Ir (×2); C to 1 Al", 0.14]], "structure_Å": "C1 0.00 0.00 1.23; C2 -0.42 -1.10 1.81; C3 -0.40 -2.31 2.39; C4 0.11 -3.45 2.05; C5 0.58 -4.40 1.24; Al(s) 1.27 -1.08 -0.11; Ir(s) 0.07 1.41 -0.14; Ir(s) -1.65 -0.94 -0.16; Al(s) -0.85 -3.42 -0.16; Ir(s) 1.96 -3.59 -0.16; Ir(s) 0.27 -5.84 -0.13"}, "run_times": ["a search for a fragment's poses with the learned potential PET-MAD (69 atoms): 384 s on 16 vCPUs (AMD EPYC).", "relaxations with a learned potential, and not DFT (69 atoms): 12 s on one shared H100.", "rev-vdW-DF2 relaxation of a slab, 5 runs (64 to 69 atoms): 18 to 184 s each on 16 vCPUs (AMD EPYC, Intel Xeon).", "rev-vdW-DF2 single point on a slab, with a search for lower electronic states, 4 runs (64 to 69 atoms): 18 to 317 s each on 16 vCPUs (AMD EPYC, Intel Xeon).", "r²SCAN+rVV10 single point on a slab, with a search for lower electronic states, 2 runs (64 to 69 atoms): 67 to 77 s each on 16 vCPUs (AMD EPYC).", "optB88-vdW single point on a slab, with a search for lower electronic states, 2 runs (64 to 69 atoms): 24 to 88 s each on 16 vCPUs (AMD EPYC, Intel Xeon).", "RPBE single point on a slab, with a search for lower electronic states, 2 runs (64 to 69 atoms): 18 to 66 s each on 16 vCPUs (AMD EPYC, Intel Xeon).", "rev-vdW-DF2 force constants of an adsorbate by finite differences in the DFT code (69 atoms): 433 s on 16 vCPUs (AMD EPYC)."]}